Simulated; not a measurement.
{"material": "amorphous Si₂₂In₁₇Te₆₁", "nominal_atomic_percent": {"In": 17.0, "Si": 22.0, "Te": 61.0}, "how_its_cells_were_made": "A learned potential (a NEP) cooled 6 melts of about 100 atoms (starting temperature 1200 K) at 0.7 K/ps, under 0.3 GPa, and another, PET-MAD, annealed them. VASP, in r²SCAN+rVV10 without spin, then relaxed each glass's atoms and volume at 0 K. The melts were cooled under a load, which was chosen to bring six trial glasses near their measured densities. So fast a quench leaves more disorder than a real glass has, and the composition may really crystallise or unmix.", "cell": "Number 3 of 6. One cell's values scatter about the glass's.", "atoms_in_the_cell": {"In": 18, "Si": 22, "Te": 62}, "structure": {"method": "A learned potential's quench, last relaxed in r²SCAN+rVV10 by our DFT code.", "cubic_cell_side_angstrom": 15.394, "positions_angstrom": {"In": [[14.54, 4.81, 13.23], [12.4, 14.13, 9.91], [7.59, 1.13, 7.2], [3.48, 2.46, 12.48], [14.05, 11.46, 0.12], [9.6, 5.8, 11.1], [3.9, 0.78, 9.61], [14.49, 2.01, 4.68], [8.34, 13.97, 3.58], [6.94, 5.34, 10.45], [10.07, 12.39, 15.2], [12.04, 15.31, 5.83], [14.85, 3.4, 8.21], [13.19, 7.11, 10.23], [11.98, 0.32, 1.38], [0.26, 9.92, 3.83], [4.28, 8.32, 14.02], [0.22, 14.93, 7.96]], "Si": [[6.32, 6.12, 1.11], [10.15, 9.05, 9.36], [1.33, 13.83, 11.04], [1.35, 2.26, 1.08], [2.63, 14.76, 1.84], [2.92, 9.8, 6.73], [0.47, 8.68, 13.63], [3.72, 8.32, 5.12], [1.55, 10.73, 13.28], [12.66, 7.3, 2.99], [1.99, 6.5, 7.97], [9.28, 12.18, 11.09], [6.3, 5.77, 4.33], [12.78, 3.66, 1.61], [7.44, 1.92, 12.79], [6.44, 4.91, 14.49], [11.1, 8.04, 6.35], [5.42, 12.89, 2.8], [11.65, 9.48, 2.85], [3.74, 11.84, 4.01], [6.47, 4.45, 6.38], [8.51, 14.4, 10.64]], "Te": [[1.93, 7.53, 15.29], [10.29, 9.71, 0.78], [14.88, 6.21, 7.63], [12.01, 4.57, 10.4], [12.53, 2.63, 6.67], [12.48, 9.28, 8.23], [13.38, 13.33, 7.33], [11.08, 2.67, 3.08], [0.6, 15.34, 0.43], [6.66, 2.54, 10.51], [13.5, 9.0, 14.38], [10.32, 0.61, 9.92], [5.94, 2.46, 14.79], [2.35, 13.35, 8.76], [1.74, 13.36, 3.83], [15.12, 7.32, 3.18], [8.99, 5.24, 14.07], [9.73, 2.63, 13.53], [10.77, 8.34, 11.7], [8.28, 11.33, 13.25], [13.35, 11.37, 2.93], [0.72, 3.44, 10.68], [15.22, 3.77, 2.63], [12.15, 5.99, 0.88], [6.45, 8.5, 0.38], [6.64, 14.38, 8.91], [13.12, 2.23, 14.98], [3.04, 4.64, 9.37], [6.23, 8.25, 4.97], [1.9, 3.87, 14.71], [3.3, 1.69, 2.59], [1.39, 11.82, 0.16], [8.38, 10.79, 9.16], [3.91, 10.59, 12.46], [1.24, 1.75, 6.55], [4.43, 5.34, 2.63], [0.34, 7.28, 11.52], [4.53, 13.62, 0.57], [3.04, 9.58, 2.94], [12.55, 13.64, 14.62], [14.76, 0.16, 10.7], [9.44, 14.43, 6.12], [8.23, 5.56, 2.67], [9.24, 7.23, 7.84], [13.72, 14.92, 3.56], [8.81, 3.68, 6.92], [0.56, 10.62, 6.47], [7.45, 11.46, 2.67], [2.85, 8.69, 8.98], [5.15, 2.33, 6.32], [5.55, 6.12, 8.13], [11.75, 11.82, 11.26], [2.7, 6.06, 5.52], [3.18, 14.64, 12.45], [11.67, 6.03, 4.97], [9.27, 14.87, 1.1], [4.65, 11.63, 6.36], [7.54, 14.82, 12.95], [5.76, 14.93, 4.23], [10.19, 9.87, 4.88], [4.97, 5.8, 12.6], [15.38, 11.8, 11.64]]}}, "density": {"method": "The volume that VASP's r²SCAN+rVV10 gave after the learned potential's quench.", "known_error": "It was about 4% under the measured density in 32 chalcogenide glasses and films.", "g_per_cm3": 4.82}, "thermal_conductivity": {"method": "Calculated by the harmonic theory of Allen and Feldman, in r²SCAN+rVV10 without spin, by our plane-wave PAW DFT code. That relaxed the cell's atoms again at its volume, to 0.003 eV/Å, and found its force constants by perturbation theory, at 300 eV and Γ. They were interpolated to 4×4×4 wavevectors, with the long-ranged forces of the Born charges. A mode's diffusivity sums its couplings to the others by the heat flux, and we gave that sum's delta function a Gaussian's standard deviation of 0.32 meV, which is four spacings of the lower half of the modes. The modes have Bose–Einstein statistics, and the structure is frozen at every temperature. Anharmonicity, the long free paths of sound waves, any electrons' heat and a film's interfaces are left out.", "known_error": "It usually reads low, and it failed its check on changes. For about 35 chalcogenide glasses and films at room temperature, it gave a median of about 0.75 of the measured value, and 0.6 to 1.15 for eight in ten. Most bulk selenides read about 0.7, as did Ge₂Sb₂Te₅, the best-measured film, while one laboratory's films and two Te-rich glasses mostly read high. It followed the changes among bulk Ge–Ga–Se glasses, but among like tellurides it did worse than assuming none. Other temperatures are unchecked, and many such glasses soften or crystallise below 600 K.", "at_300_k_w_per_m_k": 0.117, "along_x_y_and_z_at_300_k_w_per_m_k": [0.106, 0.128, 0.116], "by_temperature_w_per_m_k": {"100 K": 0.109, "150 K": 0.113, "200 K": 0.115, "250 K": 0.116, "300 K": 0.117, "400 K": 0.117, "500 K": 0.118, "600 K": 0.118}}, "dielectric_response": {"method": "Perturbation theory in r²SCAN+rVV10 by our DFT code, on one shifted k-point, with the ions' part from the harmonic modes at Γ. One soft mode can dominate that part in a cell.", "known_error": "These weren't checked against measurements, and defect levels in a quenched cell's gap can inflate them. In 99 chalcogenide cells the electronic constant was a median 6% above that of a method in VASP, and the static one 9%. In this cell, the program warned that the k-points may be too few for this response.", "electronic_dielectric_constant": 9.26, "static_dielectric_constant": 13.3, "mean_born_charges_e": {"In": 2.47, "Si": 1.72, "Te": -1.33}}, "run_times": ["r²SCAN+rVV10 relaxation, perturbation theory with a field and Allen–Feldman sums in our DFT code (102 atoms): 2,653 s on 16 vCPUs (AMD EPYC)."]}